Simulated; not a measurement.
{"formula": "Ca2InSn5", "space_group": "Pbam", "property": "optical response and colour of a metal", "method": {"name": "r²SCAN", "program": "dft", "known_error": "In our tests on 21 metals, its reflectance near 633 nm missed the measured one by 4 percentage points in the median, but by 19 to 28 in copper, TiN and AuAl₂, and in an earlier test by 38 in VN."}, "notes": ["The spectrum is that of independent particles, without local fields or spin–orbit coupling. The free electrons' damping isn't calculated, but taken as 0.1 eV. The transitions between bands are smeared by 0.1 eV, and their lifetimes, which would smooth peaks and dips, are left out.", "A reflectance is a flat surface's at normal incidence, and the colour is that of its mirror reflection in daylight. They and ε are means over polarisations. The film is free-standing and has that mean ε, and the sunlight is AM1.5G. The sphere is far smaller than the wavelength, and a value for a range is a mean over photon energy.", "The lowest plasmon is taken as the first energy at which ε₁ rises through zero with an ε₂ under 2, or under 5 if that zero is sharp. The strongest peak of energy loss can lie far higher. Over 8 eV ε₁ often grazes zero, so the plasmon can be many eV wide, and another zero could have counted. Its energy hasn't been tested against measurement.", "The remaining notes are on the crystal's structure and ground state.", "r²SCAN puts grey tin, the reference for Sn, about 0.1 eV per atom too far below white tin, the metal (against the real difference in Mehl et al., arXiv:2010.07168). So a metal's formation energy can be about 0.1 eV too high for each Sn atom, as our fit to measured intermetallics also finds, with a wide scatter. That changes its energy above the hull only where elemental Sn is a competing phase."], "values": {"unscreened_plasma_energy_of_free_electrons_eV": 5.92, "least_unscreened_plasma_energy_over_polarisations_eV": 5.76, "polarisation_of_plasmon_and_onset": "none, as they are those of the mean ε", "lowest_plasmon_eV": 12.82, "interband_onset_eV": null, "reflectance_percent": {"450 nm": 81, "550 nm": 83, "633 nm": 82, "650 nm": 82}, "permittivity_at_633_nm": {"ε1": -29, "ε2": 21}, "interband_ε2": {"0.5 eV": 129, "0.75 eV": 90, "1 eV": 74, "1.25 eV": 48, "1.5 eV": 37, "2 eV": 19, "3 eV": 5.8, "5 eV": 5.1}, "plasmonic_quality_−ε1/ε2_at_633_nm": 1.4, "colour_CIELAB": {"L*": 93, "a*": -1, "b*": 1, "C*": 1}, "sunlight_absorbed_by_an_opaque_piece_percent": 18, "daylight_through_a_10_nm_film_percent": 18, "width_of_hyperbolic_range_eV": 0.0, "absorption_of_a_small_sphere_in_water_um2_per_um3": {"400 to 700 nm": 8.9, "700 to 1350 nm": 1.9}, "mean_interband_ε2_from_800_to_2500_nm": 71}, "structure": {"cell": {"a": 6.711, "b": 13.352, "c": 4.728}, "sites": [["Ca", "4g", 0.2416, 0.3727, 0], ["In", "2b", 0, 0, 0.5], ["Sn", "2d", 0, 0.5, 0.5], ["Sn", "4g", 0.242, 0.123, 0], ["Sn", "4h", 0.0092, 0.7498, 0.5]], "relaxed_in": "r²SCAN", "starting_structure": "a calculated one from the Alexandria database"}, "ground_state": {"method": "r²SCAN", "program": "dft", "energy_above_hull_meV_per_atom": 49, "magnetic_order": "none"}, "notes_on_the_results": {"notes": ["The free electrons' plasma energy is 5.92 eV (5.8 along a, 6.1 along b and 5.9 along c). With the transitions between bands, the lowest plasmon lies at 12.82 eV, where the mean ε₁ rises through zero and ε₂, with the free electrons' part, is 0.17.", "The mean ε₂ of the transitions between bands is already over 1 at 0.3 eV, the lowest energy that is looked at, so no onset is given. A clear window, in which it stays under 1 just above the plasmon, is looked for only where the plasmon lies under 5 eV.", "At 633 nm, depending on the polarisation, it reflects 81% along a, 81% along b and 84% along c, a contrast of 2 points by the unrounded values.", "The absorption of a small sphere of it in water has no strong, clear peak between 0.5 and 5 eV, but rises to 104 μm² per μm³ by 5 eV. The sphere's plasmon needs ε₁ near −3.5 and a small ε₂."]}, "run_times": {"this_property": ["r²SCAN single point with independent-particle optics (16 atoms, 140 k-points, 70-point k-mesh for the optics, 240 bands, k·p interpolation between the k-points): 4.1 min on 4 vCPUs (AMD EPYC)."]}}